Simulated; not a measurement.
{"formula": "AgMnF4", "space_group": "I4_1md", "property": "Bader charges", "method": {"name": "r²SCAN+U (U = 1.7 eV on Mn), with Bader's analysis of the density", "program": "our DFT code", "known_error": "In our tests on over 100 crystals, our DFT code's and VASP's mean charges of an element differed by 0.01 e in the median, and by about 0.3 e at most, in perchlorates, where our DFT code's match a calculation with all the electrons."}, "notes": ["A Bader charge is not an oxidation state: in a salt it's usually smaller, and in an alloy it also counts how the atoms share the space.", "Our own script averages the atoms' charges, and gives any maximum of the density on a bond between two like atoms of a non-metal or metalloid to those atoms.", "The remaining notes are on the crystal's structure and ground state.", "In our tests on five chlorides and bromides, the gap in r²SCAN with a U was up to 1.5 eV too narrow. We have tested no fluoride, whose gap may be several eV too narrow.", "r²SCAN+U can choose the wrong magnetic order, or give one to a crystal that really has none."], "structure": {"cell": {"a": 7.031, "c": 6.934}, "sites": [["Ag", "4a", 0, 0, 0], ["Mn", "4a", 0, 0, 0.5019], ["F", "8b", 0, 0.317, 0.5524], ["F", "8b", 0, 0.3175, 0.9414]], "relaxed_in": "r²SCAN+U (U = 1.7 eV on Mn)", "starting_structure": "a calculated one from the Open Quantum Materials Database"}, "values": {"mean_charges_e": {"Ag": 0.86, "Mn": 2.02, "F": -0.72}, "mean_basin_volumes_Å3": {"Ag": 20.1, "Mn": 8.3, "F": 14.3}}, "ground_state": {"method": "r²SCAN+U", "program": "our DFT code", "energy_above_hull_meV_per_atom": 40, "magnetic_order": "ferromagnetic"}, "notes_on_the_results": {"notes": ["The remaining notes are on the crystal's structure and ground state.", "The crystal lies 40 meV per atom above another structure of this formula, one from our own calculations in space group P2_1/c."]}, "run_times": {"this_property": ["Our DFT code, r²SCAN+U single point with Bader charges (12 atoms, 256 k-points, spin-polarised): 63 s on 4 vCPUs (AMD EPYC)."]}}